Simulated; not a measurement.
{"material": "CdI₂-type ZnCl₂ on GaS, parallel", "series": ["One layer on GaS, parallel, on a common lattice: the upper layer changes", "CdI₂-type ZnCl₂ on one layer, parallel, on a common lattice: the lower layer changes"], "method": "Plane-wave PAW DFT in VASP, with static nuclei and a dipole correction, for a free-standing stack. It's relaxed in r²SCAN+rVV10 at 480 eV and 12×12 k-points, and again in each of rev-vdW-DF2, optB86b-vdW and LDA, on that method's own lattice. The layers are strained to one lattice, at which their tensions cancel, so there is no moiré. HSE06-D3(BJ) gives single points on the r²SCAN+rVV10 structures, at 350 eV and 9×9 k-points. Levels are generalised Kohn–Sham ones, on the mesh and the lines of symmetry, or for HSE06 on its mesh and at the main method's edges and valleys. Spin–orbit coupling is left out unless it's named, and starts with spin were tried in r²SCAN+rVV10. Each layer's type of structure is assumed, and it may never have been made in that form. The whole upper layer is shifted along the cell's long diagonal, and at each shift only its mean place in the plane is held. Each stacking keeps its symmetry, which in the hollows is threefold. Barriers and stresses are read from a Fourier series through those energies and slopes. Real bilayers switch by moving their walls, so the barrier gives no coercive field. The FFT grids are set by hand, so that compared runs share them, and VASP warns wherever one is under its accurate size.", "definitions": "In the eclipsed stacking the facing anions lie over each other, and the hollow ones are a third and two thirds of the cell's long diagonal from it. A stacking's letters are its planes' sites from the bottom, with capitals for the anions and a space between layers. Two layers are parallel if the sites run the same way from the first plane of each to its second. The binding energy is against the layers alone on the same lattice, per area of one interface, and a spacing is between the facing planes of atoms. The potential's step is the electrostatic potential in the vacuum above less that below, and so is positive where the dipole points up. An electron's vacuum level is that much higher below than above. The polarisation is the dipole per area, which is ε₀ times the step. The moved electrons are those that cross the middle of a gap as the layers are put together.", "known_errors": ["Against measurements, r²SCAN+rVV10's mean absolute error, as a share of their mean, is 16% for the steps of BN's and four dichalcogenides' parallel stacks of 2 to 6 layers (chiefly Wang et al., arXiv:2108.07659, and Cao et al., arXiv:2407.20303; 14 values, mostly too low; 18% in changes between like cases, with 13 of 16 the right way; mark met); 2.8% for a BN bilayer's steps up to 1.7 GPa (arXiv:2609.30491; 5 values, mostly too high; 13% in changes between like cases, with 10 of 10 the right way; mark met); 6% for the splittings at K between the layers of WSe₂ (2 values; 36% in changes between like cases, with 1 of 1 the right way; mark met); 7% for bilayers' shear modes (10 values, mostly too low; 29% in changes between like cases, with 4 of 4 the right way; mark met); 6% for their breathing modes (7 values, mostly too low; 48% in changes between like cases, with 5 of 5 the right way; mark met); 51% for a shear wall's width in WS₂ (Weston et al., arXiv:1911.12664, who don't define it; 1 value, too high; mark missed); 0.3% for hexagonal layers' lattice constants, against their bulk crystals' (11 values, mostly too high; 2.2% in changes between like cases, with 53 of 53 the right way; mark met); 1.6% for the distances between layers' middles, against their bulk crystals' (13 values, mostly too high; 3.4% in changes between like cases, with 67 of 67 the right way; mark met). The marks are our own, and were set beforehand.", "Barriers and binding energies weren't checked against measurements. In an early sample of these bilayers, the bridge's energy differs from the RPA's by 6% (40 cases, and 30% at worst) in r²SCAN+rVV10, and by 77% (40 cases, mostly above, and 124% at worst) in HSE06-D3(BJ). Neither the RPA nor HSE06-D3(BJ) has its own spacings, on which that energy depends steeply.", "The LDA has no long-range dispersion. Its binding energies in an early sample of bilayers differ from r²SCAN+rVV10's by 34% (144 cases, mostly below, and 50% at worst).", "In an early sample, Quantum ESPRESSO differs from VASP by 7% (47 cases, mostly below, and at worst −9.9 against +1.9 mV) in the step, and 11% (56 cases, mostly below, and 18% at worst) in the bridge's energy. Each such percentage is the sum of the differences' sizes over the sum of the values'. A later case can differ by more than the sample's worst.", "A Janus layer's own step differs between the codes through Quantum ESPRESSO's potentials, which were made for PBE. In one MoSSe layer its step is 11% under VASP's with PseudoDojo's and 5% over with SG15's, while harder potentials move VASP's by under 2%.", "Band edges and gaps weren't checked against measurements. These methods' gaps, HSE06's included, are usually under a free layer's quasiparticle gap."], "doubts": ["Some of these results are doubtful; see the notes after them."], "layers_from_the_bottom": [{"layer": "GaS", "structure": "of GaSe's type", "r²SCAN+rVV10": {"own_lattice_constant_A": 3.576, "strain_percent": -0.49, "size_of_its_own_step_V": 0.0}}, {"layer": "CdI₂-type ZnCl₂", "structure": "octahedral (T)", "r²SCAN+rVV10": {"own_lattice_constant_A": 3.526, "strain_percent": 0.92, "size_of_its_own_step_V": 0.0}}], "symmetry": "The two hollow stackings aren't related by symmetry, so they can differ in energy, and their dipoles needn't be opposite.", "lattice_constant_A": {"r²SCAN+rVV10": 3.559, "rev-vdW-DF2": 3.582, "optB86b-vdW": 3.573, "LDA": 3.508}, "binding_energy_in_the_lower_hollow_meV_per_A2": {"r²SCAN+rVV10": 13.71, "LDA": 7.53}, "stackings": {"first hollow": {"sites": "AbbA BcA", "spacing_A": {"r²SCAN+rVV10": 3.168, "rev-vdW-DF2": 3.128, "optB86b-vdW": 3.122, "LDA": 3.025}, "potential's_step_mV": {"r²SCAN+rVV10": 75.5, "rev-vdW-DF2": 71.4, "optB86b-vdW": 72.7, "LDA": 90.2, "HSE06-D3(BJ)": 72.2}, "upward_force_left_on_the_upper_layer_eV_per_A_per_cell": {"HSE06-D3(BJ)": -0.038}, "electrons_moved_up_1e12_per_cm2": {"r²SCAN+rVV10": [-1.78]}, "shear_mode_of_rigid_layers_per_cm": {"r²SCAN+rVV10": 16.3, "rev-vdW-DF2": 16.1, "optB86b-vdW": 16.4, "LDA": 16.5}, "breathing_mode_of_rigid_layers_per_cm": {"r²SCAN+rVV10": 33.2, "rev-vdW-DF2": 33.3, "optB86b-vdW": 34.0, "LDA": 33.0}, "gap_eV": {"r²SCAN+rVV10": 2.779, "rev-vdW-DF2": 2.474, "rev-vdW-DF2 with spin–orbit coupling": 2.472, "optB86b-vdW": 2.503, "LDA": 2.437, "HSE06": 3.263}, "valence_and_conduction_edges_against_the_vacuum_above_eV": {"r²SCAN+rVV10": [-6.415, -3.636], "rev-vdW-DF2": [-6.367, -3.893], "rev-vdW-DF2 with spin–orbit coupling": [-6.365, -3.893], "optB86b-vdW": [-6.342, -3.838], "LDA": [-6.337, -3.9], "HSE06": [-6.74, -3.477]}, "their_places": {"r²SCAN+rVV10": ["0.27 of the way from Γ to K, with 97% and 3% on the layers from the bottom", "M, with 96% and 4% on the layers from the bottom"], "rev-vdW-DF2 with spin–orbit coupling": ["0.27 of the way from Γ to K, with 96% and 4% on the layers from the bottom", "M, with 87% and 13% on the layers from the bottom"], "HSE06": ["0.27 of the way from Γ to K, with 97% and 3% on the layers from the bottom", "M, with 97% and 3% on the layers from the bottom"]}}, "second hollow": {"sites": "AbbA CaB", "energy_over_the_first_hollow_meV_per_cell": {"r²SCAN+rVV10": 0.79, "rev-vdW-DF2": 0.51, "optB86b-vdW": 0.43, "LDA": 1.82, "HSE06-D3(BJ)": 0.03}, "spacing_A": {"r²SCAN+rVV10": 3.164, "rev-vdW-DF2": 3.122, "optB86b-vdW": 3.119, "LDA": 3.02}, "potential's_step_mV": {"r²SCAN+rVV10": 79.6, "rev-vdW-DF2": 85.3, "optB86b-vdW": 88.3, "LDA": 108.5, "HSE06-D3(BJ)": 73.0}, "upward_force_left_on_the_upper_layer_eV_per_A_per_cell": {"HSE06-D3(BJ)": -0.038}, "electrons_moved_up_1e12_per_cm2": {"r²SCAN+rVV10": [-2.14]}, "shear_mode_of_rigid_layers_per_cm": {"r²SCAN+rVV10": 16.3, "rev-vdW-DF2": 16.2, "optB86b-vdW": 16.5, "LDA": 16.4}, "breathing_mode_of_rigid_layers_per_cm": {"r²SCAN+rVV10": 32.4, "rev-vdW-DF2": 32.6, "optB86b-vdW": 33.2, "LDA": 32.0}, "gap_eV": {"r²SCAN+rVV10": 2.774, "rev-vdW-DF2": 2.477, "rev-vdW-DF2 with spin–orbit coupling": 2.475, "optB86b-vdW": 2.508, "LDA": 2.437, "HSE06": 3.259}, "valence_and_conduction_edges_against_the_vacuum_above_eV": {"r²SCAN+rVV10": [-6.411, -3.637], "rev-vdW-DF2": [-6.353, -3.876], "rev-vdW-DF2 with spin–orbit coupling": [-6.35, -3.876], "optB86b-vdW": [-6.327, -3.819], "LDA": [-6.318, -3.88], "HSE06": [-6.739, -3.48]}, "their_places": {"r²SCAN+rVV10": ["0.27 of the way from Γ to K, with 97% and 3% on the layers from the bottom", "M, with 97% and 3% on the layers from the bottom"], "rev-vdW-DF2 with spin–orbit coupling": ["0.27 of the way from Γ to K, with 96% and 4% on the layers from the bottom", "Γ, with 76% and 24% on the layers from the bottom"], "HSE06": ["0.27 of the way from Γ to K, with 97% and 3% on the layers from the bottom", "M, with 98% and 2% on the layers from the bottom"]}}, "bridge": {"sites": "midway between the hollows", "energy_over_the_first_hollow_meV_per_cell": {"r²SCAN+rVV10": 11.32, "LDA": 10.77, "HSE06-D3(BJ)": 12.82}, "spacing_A": {"r²SCAN+rVV10": 3.26, "LDA": 3.139}, "potential's_step_mV": {"r²SCAN+rVV10": 66.9, "LDA": 84.9, "HSE06-D3(BJ)": 63.4}, "upward_force_left_on_the_upper_layer_eV_per_A_per_cell": {"HSE06-D3(BJ)": -0.037}}, "eclipsed": {"sites": "AbbA AbC", "energy_over_the_first_hollow_meV_per_cell": {"r²SCAN+rVV10": 53.53, "rev-vdW-DF2": 51.78, "optB86b-vdW": 55.26, "LDA": 41.18, "HSE06-D3(BJ)": 65.46}, "spacing_A": {"r²SCAN+rVV10": 3.733, "rev-vdW-DF2": 3.67, "optB86b-vdW": 3.657, "LDA": 3.636}, "potential's_step_mV": {"r²SCAN+rVV10": 26.0, "rev-vdW-DF2": 31.8, "optB86b-vdW": 37.3, "LDA": 35.2, "HSE06-D3(BJ)": 29.3}, "upward_force_left_on_the_upper_layer_eV_per_A_per_cell": {"HSE06-D3(BJ)": -0.042}}}, "sliding_between_the_hollows": {"change_in_the_step_from_the_first_to_the_second_mV": {"r²SCAN+rVV10": 4.1, "rev-vdW-DF2": 13.9, "optB86b-vdW": 15.6, "LDA": 18.3, "HSE06-D3(BJ)": 0.8}, "half_the_change_in_polarisation_pC_per_m": {"r²SCAN+rVV10": 0.018, "rev-vdW-DF2": 0.062, "optB86b-vdW": 0.069, "LDA": 0.081, "HSE06-D3(BJ)": 0.003}, "methods_agree_on_that_change's_sign": "too small to tell in some", "methods_agree_on_the_lower_hollow": "too small to tell in some", "barrier_from_the_lower_hollow_meV_per_cell": {"r²SCAN+rVV10": 11.35, "LDA": 10.81}, "barrier_from_the_lower_hollow_meV_per_A2": {"r²SCAN+rVV10": 1.035, "LDA": 1.015}, "barrier_from_the_higher_hollow_meV_per_cell": {"r²SCAN+rVV10": 10.56, "LDA": 9.0}, "largest_shear_stress_out_of_the_lower_hollow_MPa": {"r²SCAN+rVV10": 251.0, "rev-vdW-DF2": 237.0, "optB86b-vdW": 246.0, "LDA": 242.0}}, "r²SCAN+rVV10_along_the_long_diagonal": {"shift_from_the_eclipsed_stacking_A": [0.0, 1.027, 2.055, 2.568, 3.082, 3.596, 4.109, 5.137], "energy_meV_per_cell": [53.53, 33.17, 0.0, 6.23, 11.32, 7.0, 0.79, 33.62], "spacing_A": [3.733, 3.483, 3.168, 3.219, 3.26, 3.208, 3.164, 3.485], "potential's_step_mV": [26.0, 45.4, 75.5, 70.1, 66.9, 72.7, 79.6, 44.2]}, "r²SCAN+rVV10_structure_in_the_first_hollow": {"cell_A": [[3.082, -1.7794, 0.0], [3.082, 1.7794, 0.0], [0.0, 0.0, 25.0]], "fractional_positions": {"S": "0.0000 0.0000 0.2909; 0.0000 0.0000 0.4752", "Ga": "0.3333 0.3333 0.3343; 0.3333 0.3333 0.4318", "Cl": "0.3333 0.3333 0.6019; 0.0000 0.0000 0.7104", "Zn": "0.6667 0.6667 0.6561"}}, "notes_on_the_results": {"doubts": ["In r²SCAN+rVV10 a smooth curve misses the calculated energies or slopes by over 5% of the barrier, so what is read from that curve is rough. r²SCAN+rVV10's curve is instead drawn through its energies alone, since its forces can ripple across the FFT grid."]}, "run_times": ["r²SCAN+rVV10 relaxation in VASP, 10 runs (3 to 4 atoms): 83 to 464 s each on 8 vCPUs (AMD EPYC).", "r²SCAN+rVV10 relaxation in VASP, 10 runs (4 to 7 atoms): 309 to 1,798 s each on 16 vCPUs (AMD EPYC, Intel Xeon).", "r²SCAN+rVV10 single point and bands in VASP, 2 runs (7 atoms): 256 to 276 s each on 32 vCPUs (AMD EPYC).", "r²SCAN+rVV10 single points in VASP, 2 runs (7 atoms): 622 to 1,108 s each on 16 vCPUs (AMD EPYC, Intel Xeon).", "rev-vdW-DF2 relaxation in VASP, 13 runs (3 to 7 atoms): 44 to 495 s each on 8 vCPUs (AMD EPYC, Intel Xeon).", "rev-vdW-DF2 relaxation in VASP, 5 runs (7 atoms): 389 to 702 s each on 16 vCPUs (AMD EPYC, Intel Xeon).", "rev-vdW-DF2 single point and bands in VASP, 2 runs (7 atoms): 120 to 164 s each on 16 vCPUs (AMD EPYC, Intel Xeon).", "rev-vdW-DF2 single point and bands with spin–orbit coupling in VASP, 2 runs (7 atoms): 794 to 1,143 s each on 32 vCPUs (AMD EPYC, Intel Xeon).", "rev-vdW-DF2 single points in VASP, 2 runs (7 atoms): 605 to 719 s each on 8 vCPUs (AMD EPYC).", "optB86b-vdW relaxation in VASP, 13 runs (3 to 7 atoms): 52 to 497 s each on 8 vCPUs (AMD EPYC, Intel Xeon).", "optB86b-vdW relaxation in VASP, 5 runs (7 atoms): 294 to 422 s each on 16 vCPUs (AMD EPYC, Intel Xeon).", "optB86b-vdW single point and bands in VASP, 2 runs (7 atoms): 130 to 250 s each on 16 vCPUs (AMD EPYC, Intel Xeon).", "optB86b-vdW single points in VASP, 2 runs (7 atoms): 701 to 961 s each on 8 vCPUs (AMD EPYC).", "LDA relaxation in VASP, 13 runs (3 to 7 atoms): 37 to 358 s each on 8 vCPUs (AMD EPYC, Intel Xeon).", "LDA relaxation in VASP, 5 runs (7 atoms): 155 to 383 s each on 16 vCPUs (AMD EPYC, Intel Xeon).", "LDA single point and bands in VASP, 2 runs (7 atoms): 156 to 197 s each on 16 vCPUs (AMD EPYC).", "LDA single points in VASP, 2 runs (7 atoms): 363 to 553 s each on 8 vCPUs (AMD EPYC).", "HSE06-D3(BJ) single point in VASP, 4 runs (7 atoms): 1,129 to 3,701 s each on 32 vCPUs (AMD EPYC, Intel Xeon).", "r²SCAN+rVV10 single points with spin in VASP, 2 runs (7 atoms): 1,168 to 1,337 s each on 16 vCPUs (AMD EPYC).", "r²SCAN+rVV10 single points of the layers, together and alone, in VASP, 2 runs (7 atoms): 267 to 400 s each on 16 vCPUs (AMD EPYC).", "r²SCAN+rVV10 relaxation in VASP (7 atoms): 833 s on 32 vCPUs (AMD EPYC)."]}